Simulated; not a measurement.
{"formula": "AgIO3", "space_group": "Pbca", "property": "relaxed structure and ground state", "method": {"name": "PBEsol", "program": "VASP 6.6.1", "in_general": "The crystal is relaxed with density functional theory in VASP, a plane-wave PAW code, using PBEsol, a GGA functional, with spin. DFT starts from a learned potential's guess (PET-MAD or PET-OMat) where that lies near the starting structure, and from the starting structure too where the guess goes far. A few collinear magnetic orders are tried wherever a moment survives, and the relaxation keeps the starting symmetry unless such an order lowers it. All this is at 0 K, for perfectly ordered crystals, without zero-point energy, spin–orbit coupling, a Hubbard U or long-range dispersion forces. VASP gives the energies, forces and stresses, and our own optimiser moves the atoms and the cell, with the stress corrected for the finite cutoff."}, "structure": {"cell": {"a": 5.464, "b": 7.33, "c": 14.958}, "sites": [["Ag", "8c", 0.2334, 0.1486, 0.2098], ["I", "8c", 0.2188, 0.6001, 0.9199], ["O", "8c", 0.0142, 0.6994, 0.4153], ["O", "8c", 0.0214, 0.5769, 0.0872], ["O", "8c", 0.1849, 0.101, 0.802]], "relaxed_in": "PBEsol", "starting_structure": "a calculated one from the Materials Project", "before_relaxation": {"space_group": "Pca2_1", "cell": {"a": 15.531, "b": 7.364, "c": 5.798}, "sites": [["Ag", "4a", 0.2039, 0.096, 0], ["Ag", "4a", 0.2084, 0.6339, 0.0308], ["I", "4a", 0.0837, 0.8596, 0.5249], ["I", "4a", 0.0894, 0.3648, 0.4359], ["O", "4a", 0.0824, 0.1827, 0.216], ["O", "4a", 0.0825, 0.5629, 0.2411], ["O", "4a", 0.0895, 0.0592, 0.7165], ["O", "4a", 0.0985, 0.6749, 0.7354], ["O", "4a", 0.1958, 0.867, 0.4099], ["O", "4a", 0.2065, 0.3626, 0.4809]]}}, "values": {"volume_Å3_per_atom": 14.98, "density_g_per_cm3": 6.27, "formation_energy_eV_per_atom": -0.331, "band_gap_eV": 2.16, "least_direct_gap_eV": 2.18, "magnetic_order": "none"}, "notes_on_the_results": {"notes": ["Relaxed AgIO₃: space group Pbca, 40 atoms in the primitive cell, 14.98 Å³ per atom, 6.27 g/cm³", "The crystal began in space group Pca2_1 with 40 atoms in the primitive cell, and ended within 0.03 Å of this higher symmetry.", "Neighbours: Ag has 5 O (4 at 2.31 to 2.34 and 1 at 2.93 Å) and 2 Ag at 2.99 Å [1 more O at 3.08 Å]. I has 3 O (1 at 1.84 and 2 at 1.85 Å) [IO₃ trigonal pyramid]. O1 has 1 I at 1.85 Å and 1 Ag at 2.34 Å (I–O–Ag 120°). O2 has 1 I at 1.85 Å and 1 Ag at 2.33 Å (I–O–Ag 128°). O3 has 1 I at 1.84 Å and 3 Ag (1 at 2.31, 1 at 2.33 and 1 at 2.93 Å).", "The strongest bonds, judged by their lengths, form layers, and the shortest contact between those is I–O at 2.73 Å.", "DFT ends in this structure both from the starting structure and from a learned potential's guess.", "Formation energy: −0.331 eV per atom, from fcc Ag (space group Fm-3m), solid I₂ (space group Cmce) and O₂ molecules.", "Magnetism: no moments survive from a start with parallel spins.", "Band gap (PBEsol): 2.16 eV, indirect, from a point near k = (0, 0.17, 0) to Γ. At their nearest, the two edges' k-points lie 0.15 Å⁻¹ apart. The least direct gap is 2.18 eV, at Γ. Here k is in the reciprocal axes of the conventional cell."]}, "run_times": {"this_calculation": ["The learned potential PET-MAD, first guess at the structure, which DFT may not use (40 atoms): 17 s on 4 vCPUs (AMD EPYC).", "VASP, PBEsol single point, 2 runs (40 atoms, 8 k-points, spin-polarised, light settings): 3.0 to 3.1 min each on 32 vCPUs (AMD EPYC).", "The learned potential PET-OMat, finite-difference Hessian to precondition DFT's relaxation, 4 runs (40 atoms): 13 to 17 s each on 4 vCPUs (AMD EPYC), summing to 62 s.", "VASP, PBEsol relaxation, 4 runs (40 atoms): from 9.6 min (8 k-points, 5 steps) to 23 min (8 k-points, 10 steps) on 32 vCPUs (AMD EPYC), summing to 70 min.", "VASP, PBEsol single point with band energies (40 atoms, 18 k-points, bands at 47 k-points): 13 min on 32 vCPUs (Intel Xeon).", "Together these used 48 vCPU-hours."]}}